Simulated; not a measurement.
{"material": "amorphous SiO₂/largely crystalline HfO₂ with an oxide layer of 50% La and 50% Li", "family": "dipole layers between amorphous silica and largely crystalline hafnia", "design": {"dopant": "La", "codopant": "Li", "share": 50}, "added_cations_1e14_per_cm2": {"La": 3.63, "Li": 3.63}, "method": "Learned potentials made this structure. NEP89 quenched the two films, and PET-MAD relaxed them, and then, with every mass set to 25 u, melted the middle of the stack at 5000 K, held it at 3200 K for 4.5 ps, cooled it to 1400 K in 9 ps and then to 100 K, and relaxed it. r²SCAN at 500 eV (PAW, Γ point, dipole correction) then relaxed it for up to 12 steps, towards 0.12 eV/Å. Atoms tagged 0 stayed where the potentials put them, and those tagged 2 moved as one body. The undoped stacks' and crystalline oxides' values were calculated beforehand in the DFT code, with the same PAW files. A threshold shift is the vacuum step of a blank, which is the same stack with a layer of HfO₂, less this stack's.", "check_against_measurements": "This method missed its check: for six elements, differences between mean shifts were 0.32 V off, where 0.25 was allowed and predicting no change gives 0.44. That supports a large change's direction, and not its size. The other quantities are unchecked. No measured shift was compared for Li.", "limits": "There is no silicon channel, gate metal or fixed charge, and the layer was put at the interface by hand. The potentials have no explicit long-range electrostatics. PET-MAD's energies favour large dipoles more than r²SCAN's do, so it probably exaggerates differences between layers. The slab's free faces can set its gap. The melt's height is fixed by an assumed volume for each oxide, which the added thickness mostly repeats.", "note": "This is one small glass. Its step scatters from glass to glass by 0.6 to 1.2 V, depending on the layer, so only the mean of many is a prediction. A state's shares are as the DFT code divides it among the atoms, and another division would give other shares.", "zero_of_the_shifts": "The blank only adds HfO₂ to HfO₂, which should shift nothing, yet its vacuum step lies 0.26 ± 0.05 V from that of the stack with no layer, for an unknown cause. So the zero of these shifts is unsure by about that much, and those from the blank were mostly more negative than the measured ones.", "threshold_shift_of_all_cells_V": {"mean": -0.989, "standard_error": 0.079, "cells": 128, "mean_from_the_stack_with_no_layer": -0.724}, "r2SCAN": {"vacuum_step_hafnia_less_silica_eV": -0.922, "slab_gap_eV": 3.985, "highest_filled_state_shares": {"O": 0.95, "Si": 0.0, "Hf": 0.03, "La": 0.01, "Li": 0.01}, "lowest_empty_state_shares": {"O": 0.4, "Si": 0.0, "Hf": 0.59, "La": 0.01, "Li": 0.0}, "threshold_shift_V": -0.768, "largest_force_left_eV_per_angstrom": 0.088, "dopants": {"La": {"effective_coordination_number": 5.44, "oxygen_bond_angstrom": 2.433, "share_of_its_oxygens_on_Si": 0.5, "share_of_its_oxygens_on_Hf": 0.65}, "Li": {"effective_coordination_number": 3.52, "oxygen_bond_angstrom": 1.963, "share_of_its_oxygens_on_Si": 0.57, "share_of_its_oxygens_on_Hf": 0.57}}, "Si_O_Si_bridges": 41, "oxygens_on_one_Si": 14, "O_O_bonds": 0}, "structure_from_the_learned_potentials": {"cell_angstrom": [10.5, 10.5, 28.0], "elements": "O O O O O O O O O Si O O Si Si O Si Si Si O O O O O O O Si O O O O O Si O O O O O O O O O O Si Si Si O Si O O O Si O O O Si Si O O Si Si Si O Si O Si Si O O Si O Si Si O Hf O O O O O O O Hf Hf O O O Hf Hf O Hf O O O Hf Hf O Hf O O O Hf O O O O O O Hf O O O O Hf O O Hf O Hf Hf O O O O Hf O Hf O O O O O Hf O Hf Hf O Hf Hf O Hf O Hf O O O O La Li La O O La Li O La Li O O Li O", "tags": "1001000100101011101011011101100011011110001100100000001011101111101100002221211212211121211222111111121212112122211111221221121112222212212221221111111111111111", "positions_angstrom": [[3.502, 2.781, 9.609], [7.977, 2.748, 6.662], [0.426, 9.484, 7.244], [2.206, 1.241, 13.46], [2.584, 2.646, 5.534], [4.185, 0.449, 5.995], [9.515, 9.741, 5.057], [1.632, 5.553, 9.698], [2.039, 4.202, 7.561], [7.746, 1.691, 7.857], [2.662, 9.488, 12.335], [6.371, 1.012, 7.4], [2.632, 1.42, 9.251], [0.568, 9.525, 5.618], [7.272, 1.455, 14.554], [5.424, 5.536, 9.408], [1.7, 6.44, 11.067], [9.56, 9.828, 8.032], [6.517, 10.481, 9.83], [1.297, 8.131, 5.12], [0.319, 7.314, 11.088], [3.743, 0.258, 9.539], [8.597, 4.931, 5.42], [8.462, 8.223, 11.622], [7.665, 2.261, 9.348], [4.463, 3.155, 10.852], [0.085, 3.268, 6.032], [8.768, 6.395, 9.704], [6.078, 6.952, 9.682], [8.351, 9.051, 7.276], [9.152, 0.88, 7.862], [5.559, 10.349, 6.653], [10.473, 3.454, 13.235], [1.957, 5.76, 12.478], [2.138, 6.81, 7.296], [1.33, 1.354, 10.142], [9.607, 9.061, 9.456], [5.704, 2.166, 10.992], [3.658, 3.073, 12.28], [9.245, 4.48, 8.004], [2.243, 1.184, 7.687], [7.773, 6.522, 7.371], [9.412, 7.728, 10.425], [3.71, 8.35, 11.863], [9.147, 3.828, 6.496], [1.614, 5.299, 5.238], [6.113, 0.334, 14.159], [8.038, 7.598, 5.035], [1.598, 0.23, 5.285], [6.657, 4.666, 8.631], [1.607, 3.85, 6.042], [4.051, 5.562, 8.554], [10.165, 6.702, 6.4], [6.602, 9.758, 5.514], [7.031, 1.366, 10.569], [1.216, 6.734, 5.961], [0.149, 10.193, 13.018], [4.305, 7.614, 13.168], [5.046, 9.854, 9.533], [2.69, 1.112, 6.117], [8.438, 1.027, 15.633], [2.952, 7.436, 10.766], [1.71, 10.152, 13.45], [4.904, 8.964, 10.899], [3.673, 1.972, 13.518], [8.066, 5.465, 8.552], [4.987, 4.696, 10.771], [8.143, 1.141, 11.658], [8.619, 6.443, 5.999], [5.19, 9.317, 7.885], [2.451, 5.576, 8.309], [8.099, 9.102, 5.665], [5.409, 3.929, 21.148], [3.939, 7.43, 22.535], [2.643, 2.182, 22.91], [5.111, 6.283, 15.774], [5.086, 9.179, 22.961], [9.364, 5.474, 18.588], [9.822, 7.792, 17.516], [7.938, 3.931, 20.958], [5.302, 0.01, 15.546], [6.525, 5.679, 21.439], [1.274, 2.182, 21.435], [1.336, 2.145, 19.391], [1.687, 5.768, 18.967], [3.398, 9.496, 17.827], [1.276, 9.181, 21.433], [0.344, 9.034, 16.176], [10.337, 2.179, 22.962], [2.196, 0.384, 18.632], [7.779, 7.137, 14.119], [2.644, 9.184, 22.908], [2.642, 5.685, 22.909], [3.939, 0.429, 22.538], [8.085, 3.953, 18.813], [4.141, 4.327, 17.834], [2.421, 3.684, 18.645], [6.894, 4.149, 17.157], [1.767, 7.543, 16.915], [9.172, 2.271, 18.777], [7.334, 5.692, 15.292], [2.689, 7.431, 20.951], [1.377, 9.138, 19.415], [5.084, 5.678, 22.961], [2.015, 9.533, 14.93], [7.893, 5.682, 22.914], [3.387, 1.91, 17.964], [5.488, 5.772, 17.715], [0.159, 3.932, 21.149], [0.722, 0.223, 17.302], [0.16, 7.432, 21.148], [10.337, 9.181, 22.961], [9.19, 7.431, 22.541], [7.523, 0.906, 16.974], [10.339, 7.914, 14.589], [0.124, 3.768, 15.095], [6.814, 5.69, 19.354], [0.425, 5.906, 17.143], [3.938, 3.928, 22.539], [7.939, 0.431, 20.956], [7.452, 9.205, 19.121], [7.895, 2.183, 22.916], [7.94, 7.43, 20.956], [8.758, 8.737, 13.587], [9.294, 5.088, 15.78], [6.526, 2.181, 21.441], [4.484, 7.264, 18.423], [6.603, 2.149, 19.277], [3.847, 2.856, 14.846], [2.688, 0.431, 20.952], [5.411, 0.431, 21.149], [9.191, 0.429, 22.539], [0.16, 0.431, 21.145], [1.274, 5.682, 21.435], [2.624, 7.693, 18.783], [5.085, 2.18, 22.965], [6.527, 9.18, 21.438], [7.926, 0.723, 18.895], [5.413, 7.43, 21.147], [9.189, 3.93, 22.542], [7.894, 9.183, 22.913], [8.219, 7.353, 18.696], [2.686, 3.931, 20.954], [10.336, 5.681, 22.963], [1.352, 5.371, 15.335], [9.085, 10.046, 15.356], [4.14, 8.552, 15.8], [6.684, 7.913, 8.195], [10.346, 1.746, 11.794], [6.884, 9.6, 13.527], [7.19, 6.925, 17.088], [4.121, 5.221, 13.774], [0.066, 2.058, 17.59], [4.91, 0.955, 13.238], [5.27, 2.3, 16.733], [0.871, 6.469, 13.865], [0.951, 3.813, 17.276], [9.61, 2.112, 15.789], [6.548, 7.895, 11.341], [6.279, 4.597, 14.108]]}, "structure_after_r2SCAN": {"cell_angstrom": [10.5, 10.5, 28.0], "elements": "O O O O O O O O O Si O O Si Si O Si Si Si O O O O O O O Si O O O O O Si O O O O O O O O O O Si Si Si O Si O O O Si O O O Si Si O O Si Si Si O Si O Si Si O O Si O Si Si O Hf O O O O O O O Hf Hf O O O Hf Hf O Hf O O O Hf Hf O Hf O O O Hf O O O O O O Hf O O O O Hf O O Hf O Hf Hf O O O O Hf O Hf O O O O O Hf O Hf Hf O Hf Hf O Hf O Hf O O O O La Li La O O La Li O La Li O O Li O", "tags": "1001000100101011101011011101100011011110001100100000001011101111101100002221211212211121211222111111121212112122211111221221121112222212212221221111111111111111", "positions_angstrom": [[3.553, 2.759, 9.516], [7.977, 2.748, 6.662], [0.426, 9.484, 7.244], [1.939, 1.233, 13.348], [2.584, 2.646, 5.534], [4.185, 0.449, 5.995], [9.515, 9.741, 5.057], [1.571, 5.545, 9.66], [2.039, 4.202, 7.561], [7.746, 1.691, 7.857], [2.454, 9.468, 12.268], [6.371, 1.012, 7.4], [2.623, 1.423, 9.239], [0.568, 9.525, 5.618], [6.884, 1.427, 14.457], [5.418, 5.522, 9.416], [1.598, 6.427, 11.029], [9.56, 9.828, 8.032], [6.449, 10.456, 9.843], [1.297, 8.131, 5.12], [0.241, 7.323, 11.093], [3.692, 0.231, 9.534], [8.597, 4.931, 5.42], [8.324, 8.215, 11.532], [7.642, 2.224, 9.364], [4.439, 3.123, 10.811], [0.085, 3.268, 6.032], [8.765, 6.387, 9.689], [6.054, 6.943, 9.699], [8.351, 9.051, 7.276], [9.152, 0.88, 7.862], [5.559, 10.349, 6.653], [10.222, 3.497, 13.164], [1.803, 5.705, 12.426], [2.138, 6.81, 7.296], [1.322, 1.401, 10.122], [9.594, 9.068, 9.452], [5.688, 2.161, 11.032], [3.5, 3.024, 12.152], [9.245, 4.48, 8.004], [2.243, 1.184, 7.687], [7.773, 6.522, 7.371], [9.351, 7.742, 10.406], [3.561, 8.37, 11.846], [9.147, 3.828, 6.496], [1.614, 5.299, 5.238], [5.785, 0.258, 14.041], [8.038, 7.598, 5.035], [1.598, 0.23, 5.285], [6.657, 4.666, 8.631], [1.607, 3.85, 6.042], [4.051, 5.562, 8.554], [10.165, 6.702, 6.4], [6.602, 9.758, 5.514], [6.984, 1.326, 10.58], [1.216, 6.734, 5.961], [-0.076, 10.167, 12.901], [4.094, 7.633, 13.172], [4.987, 9.827, 9.54], [2.69, 1.112, 6.117], [8.064, 1.016, 15.519], [2.864, 7.404, 10.751], [1.468, 10.127, 13.364], [4.792, 8.941, 10.902], [3.42, 1.933, 13.394], [8.066, 5.465, 8.552], [4.953, 4.669, 10.761], [8.086, 1.047, 11.661], [8.619, 6.443, 5.999], [5.19, 9.317, 7.885], [2.451, 5.576, 8.309], [8.099, 9.102, 5.665], [4.945, 3.882, 21.024], [3.475, 7.382, 22.411], [2.179, 2.135, 22.786], [4.778, 6.166, 15.615], [4.622, 9.132, 22.836], [8.923, 5.449, 18.49], [9.392, 7.784, 17.388], [7.474, 3.883, 20.834], [4.971, -0.097, 15.417], [6.061, 5.632, 21.314], [0.811, 2.135, 21.311], [0.888, 2.107, 19.271], [1.25, 5.735, 18.87], [3.012, 9.462, 17.792], [0.812, 9.134, 21.309], [-0.003, 9.017, 16.074], [9.873, 2.132, 22.838], [1.772, 0.345, 18.539], [7.5, 7.192, 14.006], [2.18, 9.136, 22.784], [2.178, 5.638, 22.785], [3.475, 0.382, 22.414], [7.665, 3.92, 18.698], [3.718, 4.263, 17.722], [1.995, 3.639, 18.532], [6.488, 4.072, 17.039], [1.354, 7.532, 16.836], [8.736, 2.233, 18.684], [7.001, 5.734, 15.132], [2.225, 7.384, 20.826], [0.926, 9.089, 19.293], [4.62, 5.631, 22.836], [1.719, 9.515, 14.853], [7.429, 5.635, 22.79], [2.969, 1.865, 17.893], [5.085, 5.668, 17.563], [-0.305, 3.884, 21.024], [0.333, 0.213, 17.179], [-0.304, 7.384, 21.023], [9.873, 9.134, 22.836], [8.726, 7.383, 22.416], [7.16, 0.823, 16.858], [10.045, 7.907, 14.478], [-0.26, 3.776, 15.032], [6.36, 5.638, 19.224], [0.004, 5.904, 17.054], [3.474, 3.881, 22.414], [7.475, 0.383, 20.832], [6.994, 9.161, 19.006], [7.431, 2.135, 22.791], [7.476, 7.382, 20.832], [8.508, 8.79, 13.474], [8.896, 5.09, 15.699], [6.062, 2.134, 21.316], [4.044, 7.192, 18.162], [6.155, 2.079, 19.142], [3.614, 2.812, 14.72], [2.225, 0.384, 20.828], [4.947, 0.384, 21.024], [8.728, 0.382, 22.415], [-0.304, 0.383, 21.02], [0.81, 5.635, 21.31], [2.221, 7.66, 18.684], [4.622, 2.132, 22.841], [6.063, 9.133, 21.314], [7.506, 0.678, 18.785], [4.949, 7.382, 21.023], [8.725, 3.883, 22.418], [7.43, 9.136, 22.789], [7.787, 7.325, 18.56], [2.222, 3.884, 20.83], [9.872, 5.634, 22.839], [0.94, 5.378, 15.278], [8.769, 10.067, 15.218], [3.814, 8.456, 15.771], [6.678, 7.917, 8.222], [10.243, 1.804, 11.704], [6.604, 9.591, 13.347], [6.764, 6.903, 16.967], [3.913, 5.178, 13.603], [-0.346, 2.033, 17.497], [4.59, 0.855, 13.103], [4.882, 2.197, 16.681], [0.571, 6.43, 13.746], [0.542, 3.775, 17.162], [9.198, 2.13, 15.693], [6.416, 7.872, 11.391], [6.079, 4.625, 13.87]]}, "run_times": ["melt and quench of 2 cells with the learned potential PET-MAD, 64 runs (160 atoms): 3,018 to 5,734 s each on 4 vCPUs (AMD EPYC, Intel Xeon).", "r²SCAN relaxation, 128 runs (160 atoms): 147 to 932 s each on 16 vCPUs (AMD EPYC, Intel Xeon).", "HSE06 single point, 4 runs (160 atoms): 391 to 880 s each on 16 vCPUs (AMD EPYC, Intel Xeon)."]}